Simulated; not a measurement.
{"formula": "Ba3SnO5", "space_group": "I4/mcm", "property": "relaxed structure and formation energy", "method": {"name": "r²SCAN", "program": "dft", "known_error": "On oxides and halides in our tests, it missed measured formation enthalpies by 0.07 eV per atom and volumes by 1% on average. Its competing phases and elements may have used any of our builds. Put on one zero, their energies agreed within 0.13 meV per atom in nine of ten, but about one magnetic run in fifty ended in another state."}, "notes": ["The values with spin–orbit coupling rest on a further run, with no atom moved. All the others leave it out.", "The hull is built from a list of measured and predicted phases of these elements, in the same method. Most of those were relaxed by a learned potential and then loosely by DFT, which in a few left the potential's cell as it was.", "A label such as Ba1 counts that element's sites, in the structure's order.", "The formation energy is relative to bcc Ba, grey Sn and O₂ molecules.", "Our list of phases has no other structure of this formula, so none was compared.", "The gap of an oxide of Zn, Cd, In or tetravalent Sn in r²SCAN is often half the real one."], "caution": "Some of these results are doubtful; see the notes after them.", "structure": {"cell": {"a": 7.317, "c": 12.409}, "sites": [["Ba", "4a", 0, 0, 0.25], ["Ba", "8h", 0.1812, 0.6812, 0], ["Sn", "4b", 0, 0.5, 0.25], ["O", "4c", 0, 0, 0], ["O", "16l", 0.1474, 0.6474, 0.3481]], "relaxed_in": "r²SCAN", "before_relaxation": {"source": "a calculated one from the Alexandria database", "space_group": "I4/mcm", "cell": {"a": 7.446, "c": 12.529}, "sites": [["Ba", "4a", 0, 0, 0.25], ["Ba", "8h", 0.1827, 0.6827, 0], ["Sn", "4b", 0, 0.5, 0.25], ["O", "4c", 0, 0, 0], ["O", "16l", 0.1464, 0.6464, 0.3486]]}}, "values": {"formation_energy_eV_per_atom": -2.533, "energy_above_hull_meV_per_atom": 111, "cohesive_energy_eV_per_atom": 5.15, "band_gap_eV": 1.95, "gap_is_direct": true, "least_direct_gap_eV": 1.95, "density_g_per_cm3": 6.1, "volume_Å3_per_atom": 18.46, "magnetic_order": "none", "formation_energy_with_spin_orbit_eV_per_atom": -2.532, "band_gap_with_spin_orbit_eV": 1.94, "least_direct_gap_with_spin_orbit_eV": 1.94, "dimensions_of_bonding": 3, "is_polar": false, "nearest_neighbours_Å": {"Sn–O": 1.95, "Ba–O": 2.59}, "neighbours": {"Ba1": "10 O (8 at 3.05 and 2 at 3.10 Å)", "Ba2": "8 O (2 at 2.59, 2 at 2.68 and 4 at 3.07 Å)", "Sn": "4 O at 1.95 Å [SnO₄ tetrahedron, angles 103 to 113°]", "O1": "6 Ba (4 at 2.68 and 2 at 3.10 Å)", "O2": "1 Sn at 1.95 Å and 5 Ba (1 at 2.59, 2 at 3.05 and 2 at 3.07 Å)"}, "shortest_distances_of_other_pairs_Å": {"Ba–Sn": 3.63, "Ba–Ba": 3.75}, "lowest_mixture_of_other_formulas": [{"formula": "Ba2SnO4", "space_group": "I4/mmm", "share_of_atoms": 0.778, "formation_energy_eV_per_atom": -2.612, "structure_is_from": "the Materials Project"}, {"formula": "BaO", "space_group": "Fm-3m", "share_of_atoms": 0.222, "formation_energy_eV_per_atom": -2.759, "structure_is_from": "the Materials Project"}], "energy_above_that_mixture_meV_per_atom": 111}, "notes_on_the_results": {"notes": ["A learned potential took the relaxation's first steps, and DFT finished it. Its relaxation looked for no distortion of lower symmetry, except any that an order of spins or orbitals brings. A separate calculation of its harmonic phonons, in the same method, gave an imaginary mode. That may mean that the crystal would distort at 0 K. These values are for the structure as given.", "Through its 10 O, Ba1 shares faces with 8 Ba, edges with 4 Ba and 4 Sn, and corners with 10 Ba. Through its 8 O, Ba2 shares faces with 9 Ba, edges with 2 Sn, and corners with 6 Ba and 2 Sn. Through its 4 O, Sn shares edges with 8 Ba, and corners with 4 Ba.", "The relaxed crystal is itself among the listed phases, one built by analogy.", "No moments survive from a start with parallel spins.", "The band gap is direct, at Γ."]}, "run_times": {"relaxation_and_ground_state": ["The learned potential PET-MAD, first guess at the structure, which DFT may not use (18 atoms): 11 s on 4 vCPUs (Intel Xeon).", "r²SCAN single point, 2 runs (18 atoms): 8 s (16 k-points) and 10 s (32 k-points, spin-polarised) on 4 vCPUs (AMD EPYC).", "r²SCAN single point (18 atoms, 5×5×5 k-mesh): 3 s on one H100 GPU.", "r²SCAN relaxation (18 atoms, 32 k-points, 4 steps): 12 s on 4 vCPUs (Intel Xeon 6975P-C).", "r²SCAN single point with band energies (18 atoms, 32 k-points, bands at 42 k-points): 12 s on 16 vCPUs (Intel Xeon).", "r²SCAN single point with band energies, 4 runs (18 atoms, 32 k-points): from 10 s (bands at 5 k-points) to 14 s (bands at 10 k-points) on 4 vCPUs (AMD EPYC), summing to 49 s.", "r²SCAN+SOC single point with band energies (18 atoms, 16 k-points, bands at 9 k-points): 10 s on 16 vCPUs (AMD EPYC).", "Together these used 12 vCPU-minutes and 3 s of an H100."]}}